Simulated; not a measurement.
{"formula": "Sr3CoON2", "space_group": "P4/mmm", "property": "altermagnetism and spin splitting", "method": {"name": "r²SCAN", "program": "dft", "known_error": "Its classing of a given order agreed with a second analysis for all 137 antiferromagnets in our tests, so it is as sure as the calculated order and structure."}, "notes": ["In the calculated order, spins are opposed in half of the Co–Co pairs at 3.78 Å and in all at 5.34 Å. The real crystal's pattern can be another.", "The remaining notes are on the crystal's structure and ground state.", "r²SCAN can choose the wrong magnetic order, or give one to a crystal that really has none."], "caution": "The crystal's structure or ground state is in some doubt; see the notes after the results.", "structure": {"cell": {"a": 3.778, "c": 8.893}, "sites": [["Sr", "1a", 0, 0, 0], ["Sr", "2h", 0.5, 0.5, 0.2824], ["Co", "1b", 0, 0, 0.5], ["O", "1c", 0.5, 0.5, 0], ["N", "2g", 0, 0, 0.3006]], "relaxed_in": "r²SCAN", "starting_structure": "a calculated one, made by putting other elements into a structure from the Materials Project or the Crystallography Open Database and relaxing it with the learned potential PET-OMat"}, "values": {"is_altermagnet": false, "largest_spin_moment_within_a_sphere_μB": 2.06}, "ground_state": {"method": "r²SCAN", "program": "dft", "energy_above_hull_meV_per_atom": 8, "magnetic_order": "antiferromagnetic"}, "notes_on_the_results": {"notes": ["It isn't an altermagnet, since a translation takes one spin's atoms to the other's, which makes the two spins' bands the same at every k-point. None of the orders that were searched is one.", "The remaining notes are on the crystal's structure and ground state.", "Without a U, the gap in r²SCAN of a compound with moments on an open d shell can be several times too narrow."]}}